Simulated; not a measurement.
{"formula": "Cs3ZnH5", "space_group": "I4/mcm", "property": "point defect", "of": {"defect": "K on Cs's site", "site": ["Cs", "8h", 0.1781, 0.6781, 0]}, "method": {"name": "r²SCAN supercell at one k-point, searched from several starting structures in PBEsol, corrected for its size, and set against HSE06's band edges", "program": "VASP 6.6.1, with our DFT code for the band edges and the permittivity, and pydefect 0.10.1 for the correction"}, "notes": ["The remaining notes are on the crystal's structure and ground state.", "The gap in r²SCAN is typically 20 to 30% too narrow, by our tests."], "caution": "Some of these results are doubtful; see the notes after them.", "values": {"host_band_gap_eV": 3.71, "stable_charges": [2, 0], "transition_levels": [{"charges": "+2/0", "above_valence_band_eV": 0.89, "below_conduction_band_eV": 2.82}], "formation_energy_with_fermi_level_at_valence_band_top_eV": {"+2": -1.58, "+1": 0.02, "0": 0.19, "-1": 4.13, "-2": 8.34}, "formation_energy_with_fermi_level_in_mid_gap_eV": 0.19, "growth_for_these_energies": {"chemical_potentials_from_elements_at_0_K_eV": {"K": -0.06, "Cs": 0.0}, "in_equilibrium_with": ["elemental Cs", "solid Cs₂ZnH₄ from the Materials Project", "solid KH from the Materials Project"]}}, "structure": {"cell": {"a": 8.246, "c": 12.206}, "sites": [["Cs", "4a", 0, 0, 0.25], ["Cs", "8h", 0.1781, 0.6781, 0], ["Zn", "4b", 0, 0.5, 0.25], ["H", "4c", 0, 0, 0], ["H", "16l", 0.1149, 0.6149, 0.3297]], "relaxed_in": "r²SCAN", "starting_structure": "a calculated one from the Materials Project"}, "ground_state": {"method": "r²SCAN", "program": "our DFT code", "energy_above_hull_meV_per_atom": 0, "magnetic_order": "none"}, "notes_on_the_results": {"notes": ["Charges from +2 to −2 were calculated, in a supercell of 72 atoms whose images lie 11.7 Å apart. There, at one mean-value k-point, away from Γ, VASP relaxed 19 defect structures with PBEsol, and then, with r²SCAN, the best at each charge that the defect held. A relaxation stops, often at its first step in the second functional, once it is predicted to gain under 4 meV more in the first or 8 meV in the second, and that gain is counted. One that runs out of steps may have up to 50 meV left. The size correction (after Kumagai and Oba) uses a static permittivity of 8.0 to 8.6 by axis. Of two sites it is on the one that is lowest at a charge of 0, by 0.10 eV in PBEsol. Its other charges were started only there, and on another site its levels may differ.", "Aligned by the mean electrostatic potential, HSE06's valence-band top lies 0.46 eV below r²SCAN's, and its conduction-band bottom 0.15 eV above r²SCAN's, whose gap is 3.10 eV with the supercell's settings. Unless it is said below, a deep level stays put while those edges move, so its depth changes by that edge's shift.", "The level (+2/0) takes more than one electron at once (negative U), and there the charge +1 lies 0.71 eV higher. No negative state was found to be stable in the gap (though the crossing (0/−1) lies only 0.23 eV inside the conduction band).", "At a charge of 0, it has 8 H at 2.85 to 3.18 Å and 2 Zn at 3.60 Å, where Cs had 8 H at 3.03 to 3.23 Å and 2 Zn at 3.69 Å. At a charge of +2, it has 7 H at 2.64 to 3.12 Å and 2 Zn at 3.31 to 3.50 Å, where Cs had 8 H at 3.03 to 3.23 Å and 2 Zn at 3.69 Å (of which 1 H is now 3.60 Å away), and lies 0.5 Å off the site, and one H atom has moved 3.5 Å off its site, and two H have formed a bond of 0.78 Å.", "By these energies the crystal can't form from H₂ at 1000 K and 1 bar (−0.71 eV for H), so the growth that needs the least of that gas is taken, whether or not it is the best.", "With the Fermi level less than 0.79 eV above the valence-band top its energy is below zero, so it would form until it had pushed the Fermi level back.", "At a charge of −1 and −2, where it isn't stable, the last carriers may be the band's own, which only so small a cell holds near the defect. An electron that might trap itself beside it wasn't sought. This K has no valence electron left to give once the defect's charge is 0, so at +2 the further holes are on the host's atoms. Only the nearest neighbours are listed, so longer bonds may be left out. HSE06 often makes so wide a gap too narrow, by a few tenths of an eV or, in the widest, by over 2 eV, so levels may lie further from one edge or both than is given, and one just inside the true gap may be missed. The edges' error also passes into the formation energies of charged states, and of those with a shallow or localised carrier."], "on_the_method": {"known_error": "This sort of defect wasn't checked systematically, but donors' levels deeper than 0.1 eV were 0.4 eV from measured ones on average, and anion vacancies' 0.6 eV; formation energies were 0.5 eV off for Schottky and Frenkel pairs, nearly all in halides, and a like calculation of neutral oxygen vacancies was 0.8 eV off."}}, "run_times": {"this_property": ["Our DFT code, r²SCAN single point (18 atoms, 3×3×3 k-mesh): 7 s on 4 vCPUs (AMD EPYC).", "Our DFT code, HSE06 single point (18 atoms, 16 k-points): 36 s on 16 vCPUs (AMD EPYC).", "Our DFT code, r²SCAN single point with band energies (18 atoms, 75 k-points, bands at 4 k-points): 10 s on 4 vCPUs (AMD EPYC).", "Our DFT code, r²SCAN DFPT Γ-point phonons, permittivity and Born charges with their ground state (18 atoms, 3×3×3 k-mesh, further k-points of its own for the field's response): 28 s on 16 vCPUs (AMD EPYC).", "pydefect, finite-size charge corrections, 20 runs: 2 to 5 s each on 4 vCPUs, summing to 54 s.", "Its runs, timed or not, include those on the perfect crystal, and any on an element, but not those behind its hull of competing phases."]}}